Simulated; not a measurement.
{"formula": "La8Ir5Pd", "space_group": "I-4", "property": "surface energy and work function", "of": {"face": "(1 0 0)", "termination": "half a plane of Ir, with La at 0.46 Å beneath it as cut"}, "method": {"name": "r²SCAN on a slab", "program": "dft"}, "notes": ["The cut leaves half of one plane on each side, and a face that ends in a whole plane can have very different values.", "The cut breaks 17.3 La–Ir (2.86 to 3.48 Å), 9.9 La–La (3.61 to 3.97 Å) and 2.5 La–Pd (2.95 Å) bonds per nm², for the two new faces together.", "The slab is bare and stoichiometric. A learned potential (PET-OMat) chose its cut and starting positions, from which r²SCAN relaxed it.", "The values leave out spin–orbit coupling."], "caution": "Some of these results are doubtful; see the notes after them.", "structure": {"cell": {"a": 9.062, "c": 8.955}, "sites": [["La", "8g", 0.0568, 0.3033, 0.9281], ["La", "8g", 0.0588, 0.1871, 0.3213], ["Ir", "2a", 0, 0, 0], ["Ir", "8g", 0.1296, 0.2478, 0.623], ["Pd", "2c", 0, 0.5, 0.25]], "relaxed_in": "r²SCAN", "starting_structure": "a calculated one from the Alexandria database", "slab": {"atoms": 42, "thickness_A": 13.6, "surface_cell": {"a": 8.96, "b": 9.06, "gamma": 90.0}}}, "values": {"surface_energy_J_per_m2": null, "work_function_eV": null}, "ground_state": {"method": "r²SCAN", "program": "dft", "energy_above_hull_meV_per_atom": 0, "magnetic_order": "none"}, "notes_on_the_results": {"notes": ["More than 3.5 Å below the face, neighbouring atoms move 0.5 Å against each other as the slab relaxes, so it may no longer be a piece of this crystal. So its figures are unreliable, and none is given as a value."], "on_the_method": {"known_error": "None applies, since it gives no value."}}, "run_times": {"this_property": ["The learned potential PET-OMat, first guess at the structure, which DFT may not use (14 atoms): 7 s on 4 vCPUs (AMD EPYC).", "The learned potential PET-OMat, screening and relaxations of candidate slabs, 4 runs (at most 112 atoms): from 67 s (1 face) to 5.6 min (13 faces) on 16 vCPUs (AMD EPYC), summing to 10 min.", "r²SCAN relaxation in a fixed cell, 6 runs (cell with vacuum): from 2.5 min (42 atoms, 20 k-points, 8 steps) to 15 min (56 atoms, 15 k-points, 7 steps) on 16 vCPUs, summing to 36 min.", "r²SCAN single point, 11 runs: from 2.3 min to 6.2 min (both of those: 28 atoms, 308 k-points) on 16 vCPUs, summing to 42 min.", "Together these used 24 vCPU-hours.", "These runs were for 6 cuts of its faces together."]}}